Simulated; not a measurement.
{"title": "Selective deposition: binding and first reactions of MoOCl₄ [tetrachlorooxomolybdenum] on amorphous SiO₂ with 4.1 Si–CH₃ per nm²", "notation": "A star marks what is bound to the surface.", "series": [{"series": "Selective deposition: MoOCl₄ [tetrachlorooxomolybdenum] on each surface", "what_changes": "the surface"}, {"series": "Selective deposition: each precursor on amorphous SiO₂ with 4.1 Si–CH₃ per nm²", "what_changes": "the precursor"}], "method": {"slab": "The slab was cut from a glass that the learned potential PET-MAD-S 1.6 quenched from the melt, and that r²SCAN+rVV10 relaxed to zero stress. Its lower part is held, and the cut bonds there are capped with H or OH. That potential chose which silanols to condense, and annealed the top, and r²SCAN+rVV10 then chose among several forms. CH₃ took the place of every silanol's OH, and one Si bears two. For this record DFT relaxed all but the 34 held atoms of the slab's 113 (Si₂₉C₆H₂₄O₅₄), in a periodic cell of 12.05 by 12.04 Å at 91° (1.45 nm²) that is 30 Å high.", "dft": "Plane-wave PAW DFT, with a cutoff of 540 eV (around which the plane waves fade out), the Γ point alone, Gaussian smearing of 0.01 eV and a dipole correction. Each gas is one molecule in a box, at the same cutoff. Structures were converged on r²SCAN+rVV10's own forces, to 0.03 eV/Å unless a doubt says otherwise, by our optimiser, in which a learned potential only chooses the next point. Each energy is then a single point with a search for lower electronic states, magnetic ones included. The values in HSE06-D3(BJ), optB88-vdW, rev-vdW-DF2 and ωB97M-V are such single points on r²SCAN+rVV10's structures, and not those methods' own minima or saddles.", "search_for_poses": "Poses of the whole molecule were proposed by the learned potential PET-MAD-S 1.6.0 and another learned potential, from 208 starts and by brief heating. DFT relaxed 7 of the lowest. The bound state is the lowest that stayed whole, of those and of the reactions' own starts, and a lower one may exist.", "search_for_reactions": "The sorts of reaction were chosen by rule, from the molecule's groups and the face's sites. Each was searched with the potential PET-MAD (PET-MAD-S 1.6, learned from r²SCAN without spin), with D3(BJ) added, from many docked starts at a few sites of each kind and from the lowest poses, by climbing from half-made bonds and by driving them. A second search with a learned potential proposed further paths. DFT followed the likeliest paths of the likeliest sorts, going by their tops and by how firmly their products are held. A product is its own path's, and a lower one may lie at another site. A saddle has a negative curvature in DFT, and was followed down on both sides. No barrier was searched for between the gas, the bound state and a path's own start, unless its outcome or doubts say so. A lower path, or another reaction altogether, may exist.", "warnings": "The optimiser's points go through the program's interface for dynamics, which can warn of a trajectory's energy whenever the search jumps to an unrelated structure. A real change of electronic state at a given structure shows against its single point, and is then listed as a doubt.", "states": "All of these are r²SCAN+rVV10's, unless a key names another method. An atom's number is its place in the cell, and a bonded neighbour is any atom within about 1.3 times the sum of the covalent radii, which at a saddle can be a mere contact. Energies count from the surface before the step, with any arriving gas far away. An imaginary wavenumber is from DFT's curvature along a direction that the optimiser's model gave, so its size is a lower limit. A slab's gap and edges are those of the whole thin slab at its k-points, surface states and underside included, so they aren't the material's own. Where a molecule has no bound empty level, its LUMO is a state of its box. The dipole is the whole cell's, and is positive where its positive end is on top. Positions are those of the molecule and the atoms that hold it, with the vacuum along +z."}, "known_errors": ["This method's transition states missed our check against measurements: r²SCAN+rVV10 put 18 of 19, mostly of small molecules on silicon and metals, lower against the gas than experiments do, and was off by 0.38 eV on average (76% of their mean size, or 3.7 decades in a rate at 250 °C), and rev-vdW-DF2 by 0.30 eV (59%). A second check judged r²SCAN+rVV10's mean errors by pass marks that we fixed beforehand. Its measurements are mostly of small molecules, and its desorptions mostly of weakly bound ones, near 200 K. The 55 free-energy barriers to desorption from metals were 22% off, mostly too high, which passes, but is no better than guessing one value for all (rev-vdW-DF2 was 30% off, mostly too low, and misses). Without Au and Ag r²SCAN+rVV10's error is 32%, which would miss. The 31 on bare oxides and graphite were 18% off, which passes (rev-vdW-DF2 was 29% off, and misses). The 20 prefactors of desorption were 1.5 decades off, mostly too high, which only just passes, but is no better than guessing one value for all. The 16 free-energy barriers to a first reaction on metals were 26% off, mostly too low, which misses (rev-vdW-DF2 was 26% off, mostly too low, and misses). The 14 free-energy barriers to a layer's decomposition on metals were 51% off, mostly too high, which misses, and is no better than guessing one value for all (rev-vdW-DF2 was 50% off, and misses). The worst was four times too high, in a perfect layer that left its fragments no free site, and 3 more layers gave no value. The 10 chances that a precursor reacts at a collision were 4.2 decades off, too high in 8, which misses, and is no better than guessing one value for all (rev-vdW-DF2 was 4.0 decades off, too high in 8, and misses). About half of those references are our estimates from the dose that saturates a face, whereas the calculation is for its best site. The 12 chances that H₂ or CH₄ reacts at a collision with a metal were 1.6 decades off, too high in 12, which passes (rev-vdW-DF2 was 1.0 decades off, too high in 10, and passes). The 43 full layers' densities were 27% off, which misses. On metals the outcome was right for 42 of 43 molecules that react on heating, and 18 of 27 that leave whole, which misses. Another 5 of its slowest cases hadn't ended. No rate was checked for a precursor of Mo, Ru or Hf, on a native oxide, or for any precursor on a layer.", "In r²SCAN+rVV10, 39 bound states moved by 0.02 eV on average (1% of the binding), and by 0.2 eV at most. The tops of 34 fastest reactions moved by 0.11 eV (11% of the barrier): four were lower by 0.1 to 0.5 eV, and three were higher, the worst by 0.8 and 1.2 eV. Once a slower reaction's top fell by 0.5 eV, which made it the fastest. Both searches share their potentials and their rules for sites, so they can miss the same path.", "Outside the rates, energies are electronic ones, extrapolated to no smearing, with no zero-point, thermal or entropy terms and no spin–orbit coupling. They hold for this slab and coverage, and the slab's size wasn't varied for this case.", "The face is one ideal slab, without steps, defects or impurities other than any that its description names, and it carries one such molecule in each cell.", "These are calculated steps on ideal slabs, and no forecast of whether or where a film grows, even where the methods agree. A rule that we built on such steps called 22 of 50 published cases of selective deposition rightly (44%), where always saying “no selectivity” gets 25.", "The methylated SiO₂ slab may not be in its lowest form. "], "doubts": ["This is one patch of 1.5 nm² of one glass, whose sites differ from each other and from other patches'. It has strained small rings, and hollows about 5 Å deep. Its CH₃ are crowded, so taking one off can also release strain.", "Some of these results are doubtful; see the notes after them."], "binding": {"value": {"quantity": "adsorption energy, which is negative where it binds. With its sign turned it's the barrier to desorption, if none lies in the way of adsorption", "eV": {"r²SCAN+rVV10": -0.59, "HSE06-D3(BJ)": -0.83, "optB88-vdW": -0.82, "rev-vdW-DF2": -0.51, "ωB97M-V": -0.67}, "agreement": "The slab's 5 methods with dispersion agree on the sign, and span 0.32 eV, or 54% of r²SCAN+rVV10's value."}, "relaxed_poses_above_the_lowest_in_r²SCAN+rVV10_eV": "0.00, 0.01, 0.01, 0.05, 0.05, 0.10, 0.11. These are the relaxations' own energies, before any search for a lower magnetic state.", "held_by": "no bond or hydrogen bond, going by distances", "shortest_distances_Å": {"its Cl to the face's Si": 3.51}, "states": {"the surface alone": {"bonded_neighbours_Å": {"O63": "Si48 1.63, Si74 1.66", "Si74": "O77 1.61, O78 1.64, O63 1.66, C94 1.84"}, "bader_charges_e": {"O63": -1.68, "Si74": 3.25}, "gap_eV": {"r²SCAN+rVV10": 6.15, "HSE06-D3(BJ)": 6.98}, "band_edges_from_the_vacuum_eV": {"r²SCAN+rVV10": {"highest_filled": -7.25, "lowest_empty": -1.11}, "HSE06-D3(BJ)": {"highest_filled": -7.93, "lowest_empty": -0.94}}, "dipole_e_Å": 0.12}, "the free molecule": {"bonded_neighbours_Å": {"Mo114": "O115 1.65, Cl119 2.29, Cl116 2.29, Cl118 2.29, Cl117 2.29", "Cl117": "Mo114 2.29"}, "bader_charges_e": {"Mo114": 2.39, "Cl117": -0.44}, "homo_lumo_gap_eV": {"r²SCAN+rVV10": 1.66, "HSE06-D3(BJ)": 2.49}}, "the bound molecule": {"bonded_neighbours_Å": {"O63": "Si48 1.63, Si74 1.66", "Si74": "O77 1.61, O78 1.64, O63 1.66, C94 1.84", "Mo114": "O115 1.66, Cl119 2.26, Cl117 2.27, Cl116 2.30, Cl118 2.31", "Cl117": "Mo114 2.27"}, "bader_charges_e": {"O63": -1.68, "Si74": 3.25, "Mo114": 2.38, "Cl117": -0.4, "sum over the atoms from the gas": -0.02}, "gap_eV": {"r²SCAN+rVV10": 1.39, "HSE06-D3(BJ)": 2.29}, "dipole_e_Å": 0.0}}, "vibrations": {"method": "r²SCAN+rVV10, harmonic, with imaginary wavenumbers written as negative", "moving_atoms": "Cl4MoO", "zero_point_energy_less_the_reactants_eV": 0.02, "wavenumbers_per_cm": [1038, 417, 409, 390, 310, 284, 252, 225, 178, 176, 144, 94, 63, 50, 45, 38, 28, 25]}, "positions_Å": "Si48 7.59 2.40 12.02; O63 7.10 2.72 13.55; Si74 7.38 1.80 14.90; O77 6.24 0.66 14.93; O78 8.78 0.95 14.85; C94 7.18 2.72 16.48; Mo114 2.72 3.14 16.01; O115 1.29 3.12 15.18; Cl116 3.36 5.33 16.33; Cl117 4.20 3.14 14.28; Cl118 1.94 3.26 18.18; Cl119 3.29 1.00 16.45"}, "reactions": [{"sort": "scission of its Mo–Cl bond", "equation": "MoOCl₄ → MoOCl₃* + Cl*, opening one of the face's Si–O bonds (path 1 of 2)", "reacting_bonds": {"where_the_path's_search_began": "with the molecule's Mo brought to an O atom bonded to two Si, and its Cl to a Si atom bonded to four O, across the bond between those", "bonds_to_form": ["Mo114–O80", "Cl117–Si75"], "bonds_to_break": ["Mo114–Cl117", "O80–Si75"]}, "outcome": "One saddle was found on the path. At the path's start the molecule had already made a five-fold adduct with the face. Driven back in DFT, that crossed a saddle at about +0.72 eV in r²SCAN+rVV10, which isn't clearly above the rest of the path. DFT relaxed another start to a lower form of the product than the path's end, and that gives the reaction energy. No way to it was joined.", "doubts": ["Some of these results are doubtful; see the notes after them."], "values": [{"quantity": "barrier, from the bound molecule to the highest saddle", "eV": {"r²SCAN+rVV10": 1.34, "HSE06-D3(BJ)": 1.48, "optB88-vdW": 1.42, "rev-vdW-DF2": 1.3, "ωB97M-V": 1.31}, "agreement": "The slab's 5 methods with dispersion span 0.18 eV, or 13% of r²SCAN+rVV10's value."}, {"quantity": "energy of the highest saddle, from the reactants apart", "eV": {"r²SCAN+rVV10": 0.75, "HSE06-D3(BJ)": 0.66, "optB88-vdW": 0.59, "rev-vdW-DF2": 0.79, "ωB97M-V": 0.64}, "agreement": "The slab's 5 methods with dispersion agree on the sign, and span 0.20 eV, or 27% of r²SCAN+rVV10's value."}, {"quantity": "reaction energy with all the products on the surface, from the reactants apart", "eV": {"r²SCAN+rVV10": -0.72, "HSE06-D3(BJ)": -0.84, "optB88-vdW": -0.85, "rev-vdW-DF2": -0.62, "ωB97M-V": -0.86}, "agreement": "The slab's 5 methods with dispersion agree on the sign, and span 0.24 eV, or 33% of r²SCAN+rVV10's value."}], "states": [{"state": "the path's start", "is": "a minimum", "energy_eV": 0.69, "lengths_Å": {"Mo114–O80": 2.04, "Cl117–Si75": 2.24, "Mo114–Cl117": 2.61, "O80–Si75": 1.88}, "bonded_neighbours_Å": {"Si75": "O73 1.63, O64 1.65, O89 1.67, O80 1.88, Cl117 2.24", "O80": "Si79 1.70, Si75 1.88, Mo114 2.04", "Mo114": "O115 1.66, O80 2.04, Cl118 2.27, Cl116 2.30, Cl119 2.31, Cl117 2.61", "Cl117": "Si75 2.24, Mo114 2.61"}, "bader_charges_e": {"Si75": 3.3, "O80": -1.48, "Mo114": 2.5, "Cl117": -0.7, "sum over the atoms from the gas": -0.2}, "gap_eV": {"r²SCAN+rVV10": 1.48, "HSE06-D3(BJ)": 2.34}, "dipole_e_Å": 0.0}, {"state": "the saddle", "is": "a saddle", "energy_eV": 0.75, "lengths_Å": {"Mo114–O80": 1.91, "Cl117–Si75": 2.12, "Mo114–Cl117": 2.76, "O80–Si75": 2.38}, "angles_deg": {"Cl117–Mo114–O80": 69, "Si75–O80–Mo114": 118, "Mo114–Cl117–Si75": 97, "O80–Si75–Cl117": 74}, "imaginary_wavenumber_per_cm": 25, "bonded_neighbours_Å": {"Si75": "O73 1.60, O64 1.63, O89 1.64, Cl117 2.12", "O80": "Si79 1.67, Mo114 1.91", "Mo114": "O115 1.66, O80 1.91, Cl118 2.29, Cl116 2.32, Cl119 2.32, Cl117 2.76", "Cl117": "Si75 2.12, Mo114 2.76"}, "bader_charges_e": {"Si75": 3.28, "O80": -1.35, "Mo114": 2.53, "Cl117": -0.74, "sum over the atoms from the gas": -0.32}, "gap_eV": {"r²SCAN+rVV10": 1.95, "HSE06-D3(BJ)": 2.84}, "dipole_e_Å": -0.34}, {"state": "the path's end", "is": "a minimum", "energy_eV": 0.37, "lengths_Å": {"Mo114–O80": 1.85, "Cl117–Si75": 2.05, "Mo114–Cl117": 3.21, "O80–Si75": 3.44}, "bonded_neighbours_Å": {"Si75": "O73 1.60, O64 1.61, O89 1.63, Cl117 2.05", "O80": "Si79 1.66, Mo114 1.85", "Mo114": "O115 1.66, O80 1.85, Cl118 2.30, Cl119 2.30, Cl116 2.34", "Cl117": "Si75 2.05"}, "bader_charges_e": {"Si75": 3.3, "O80": -1.3, "Mo114": 2.53, "Cl117": -0.78, "sum over the atoms from the gas": -0.38}, "gap_eV": {"r²SCAN+rVV10": 1.94, "HSE06-D3(BJ)": 2.84}, "dipole_e_Å": -0.46}, {"state": "the products together on the surface", "bonded_neighbours_Å": {"Si75": "O73 1.59, O64 1.61, O89 1.63, Cl117 2.06", "O80": "Si79 1.66, Mo114 1.85", "Mo114": "O115 1.66, O80 1.85, Cl118 2.30, Cl116 2.32, Cl119 2.32", "Cl117": "Si75 2.06"}, "bader_charges_e": {"Si75": 3.29, "O80": -1.29, "Mo114": 2.53, "Cl117": -0.77}, "gap_eV": {"r²SCAN+rVV10": 2.06, "HSE06-D3(BJ)": 2.93}, "dipole_e_Å": -0.54}], "positions_Å": {"the saddle": "O64 -0.21 9.15 13.95; O73 2.13 9.76 14.42; Si75 1.11 8.55 14.69; Si79 -1.34 6.19 14.60; O80 -0.48 7.10 15.70; O89 1.64 7.12 14.07; Mo114 -0.77 7.26 17.58; O115 -2.12 6.32 17.82; Cl116 -1.85 9.27 17.16; Cl117 1.45 8.69 16.77; Cl118 -0.26 8.06 19.66; Cl119 0.81 5.60 17.91", "the products together on the surface": "O64 0.00 9.17 13.54; O73 2.28 9.61 14.69; Si75 1.09 8.57 14.57; Si79 -0.83 4.96 14.70; O80 -0.55 5.92 16.03; O89 1.60 7.08 14.11; Mo114 -0.11 5.98 17.82; O115 -0.35 4.44 18.37; Cl116 -2.20 6.88 18.27; Cl117 0.28 8.70 16.46; Cl118 0.62 7.17 19.66; Cl119 2.14 5.83 17.24"}, "notes_on_the_results": {"doubts": ["The path's start lies 0.69 eV above the reactants apart. No path up to it was converged, so a higher saddle may lie there."]}}, {"sort": "addition of its Mo=O across a bond of the face's Si", "equation": "MoOCl₄ → MoOCl₄*, with its Mo=O added across a bond of the face's Si, which opens", "reacting_bonds": {"where_the_path's_search_began": "with the molecule's Mo brought to an O atom bonded to two Si, and its O to a Si atom bonded to four O, across the bond between those", "bonds_to_form": ["Mo114–O56", "O115–Si62"], "bonds_to_break": ["O56–Si62"]}, "outcome": "One saddle was found on the path.", "doubts": ["Some of these results are doubtful; see the notes after them."], "clusters": "A value “on a cluster” is the slab's in ωB97M-V, plus the named method's less ωB97M-V's on H6Cl4MoO5Si2, which is cut from each structure around the reacting atoms, with H on its 6 cut bonds. A gas is its own cluster. Those runs are the DFT code's, all-electron and scalar-relativistic, with the functionals in x2c-TZVPPall with added diffuse functions, and with no counterpoise correction. CCSD(T) is on restricted Hartree–Fock orbitals, with a frozen core and frozen natural orbitals, in x2c-TZVPPall, and MP2 adds the step to x2c-QZVPPall with diffuse functions, without extrapolating. Whatever the cluster leaves out, such as most of a molecule's binding by dispersion, stays the hybrid's. As a test of the cut, the change from r²SCAN+rVV10 to ωB97M-V in the barrier differs by 0.08 eV between cluster and slab, or 6% of that value.", "values": [{"quantity": "barrier, from the bound molecule to the highest saddle", "eV": {"r²SCAN+rVV10": 1.29, "HSE06-D3(BJ)": 1.45, "optB88-vdW": 1.4, "rev-vdW-DF2": 1.41, "ωB97M-V": 1.54}, "agreement": "The slab's 5 methods with dispersion span 0.25 eV, or 19% of r²SCAN+rVV10's value."}, {"quantity": "energy of the highest saddle, from the reactants apart", "eV": {"r²SCAN+rVV10": 0.7, "HSE06-D3(BJ)": 0.62, "optB88-vdW": 0.57, "rev-vdW-DF2": 0.89, "ωB97M-V": 0.87}, "agreement": "The slab's 5 methods with dispersion agree on the sign, and span 0.32 eV, or 46% of r²SCAN+rVV10's value."}, {"quantity": "reaction energy with all the products on the surface, from the reactants apart", "eV": {"r²SCAN+rVV10": 0.18, "HSE06-D3(BJ)": 0.17, "optB88-vdW": 0.09, "rev-vdW-DF2": 0.45, "ωB97M-V": 0.44}, "agreement": "The slab's 5 methods with dispersion agree on the sign, and span 0.36 eV, or 200% of r²SCAN+rVV10's value."}], "notes": ["CCSD(T) on a cluster gave no energy for the arriving gas and the path's end. Its T₁ diagnostic of 0.026 is too large for one reference to be trusted.", "HSE06-D3(BJ)'s values are less sure, since the program warned of the saddle and the path's end (dispersion reference change)."], "states": [{"state": "the saddle", "is": "a saddle", "energy_eV": 0.7, "lengths_Å": {"Mo114–O56": 2.28, "O115–Si62": 1.87, "O56–Si62": 1.83}, "angles_deg": {"Si62–O56–Mo114": 97, "O56–Si62–O115": 76}, "imaginary_wavenumber_per_cm": 44, "bonded_neighbours_Å": {"O56": "Si41 1.68, Si62 1.83, Mo114 2.28", "Si62": "O68 1.63, O89 1.66, O49 1.67, O56 1.83, O115 1.87", "Mo114": "O115 1.75, O56 2.28, Cl118 2.25, Cl117 2.26, Cl119 2.30, Cl116 2.30", "O115": "Mo114 1.75, Si62 1.87"}, "bader_charges_e": {"O56": -1.57, "Si62": 3.34, "Mo114": 2.42, "O115": -0.99, "sum over the atoms from the gas": -0.18}, "gap_eV": {"r²SCAN+rVV10": 1.23, "HSE06-D3(BJ)": 2.08}, "dipole_e_Å": 0.09}, {"state": "the path's end", "is": "a minimum", "energy_eV": 0.18, "lengths_Å": {"Mo114–O56": 1.88, "O115–Si62": 1.66, "O56–Si62": 2.85}, "bonded_neighbours_Å": {"O56": "Si41 1.65, Mo114 1.88", "Si62": "O89 1.61, O49 1.61, O68 1.62, O115 1.66", "Mo114": "O115 1.87, O56 1.88, Cl116 2.26, Cl117 2.31, Cl118 2.31, Cl119 2.33", "O115": "Si62 1.66, Mo114 1.87"}, "bader_charges_e": {"O56": -1.3, "Si62": 3.34, "Mo114": 2.54, "O115": -1.27, "sum over the atoms from the gas": -0.46}, "gap_eV": {"r²SCAN+rVV10": 1.81, "HSE06-D3(BJ)": 2.61}, "dipole_e_Å": -0.16}], "notes_on_the_results": {"doubts": ["Its top has no imaginary vibration among the atoms that were moved, so it's very flat, or needs more of the face to move."]}}, {"sort": "scission of its Mo–Cl bond", "equation": "MoOCl₄ → MoOCl₃* + Cl*, opening one of the face's Si–O bonds (path 2 of 2)", "reacting_bonds": {"where_the_path's_search_began": "with the molecule's Mo brought to an O atom bonded to two Si, and its Cl to a Si atom bonded to four O, across the bond between those", "bonds_to_form": ["Mo114–O80", "Cl117–Si75"], "bonds_to_break": ["Mo114–Cl117", "O80–Si75"]}, "outcome": "One saddle was found on the path. DFT relaxed another start to a lower form of the product than the path's end, and that gives the reaction energy. No way to it was joined.", "doubts": ["Some of these results are doubtful; see the notes after them."], "clusters": "A value “on a cluster” is the slab's in ωB97M-V, plus the named method's less ωB97M-V's on H6Cl4MoO5Si2, which is cut from each structure around the reacting atoms, with H on its 6 cut bonds. A gas is its own cluster. Those runs are the DFT code's, all-electron and scalar-relativistic, with the functionals in x2c-TZVPPall with added diffuse functions, and with no counterpoise correction. CCSD(T) is on restricted Hartree–Fock orbitals, with a frozen core and frozen natural orbitals, in x2c-TZVPPall, and MP2 adds the step to x2c-QZVPPall with diffuse functions, without extrapolating. Whatever the cluster leaves out, such as most of a molecule's binding by dispersion, stays the hybrid's. As a test of the cut, the change from r²SCAN+rVV10 to ωB97M-V in the barrier differs by 0.05 eV between cluster and slab, or 2% of that value.", "values": [{"quantity": "barrier, from the bound molecule to the highest saddle", "eV": {"r²SCAN+rVV10": 1.91, "HSE06-D3(BJ)": 2.07, "optB88-vdW": 1.94, "rev-vdW-DF2": 1.84, "ωB97M-V": 1.93}, "agreement": "The slab's 5 methods with dispersion span 0.23 eV, or 12% of r²SCAN+rVV10's value."}, {"quantity": "energy of the highest saddle, from the reactants apart", "eV": {"r²SCAN+rVV10": 1.32, "HSE06-D3(BJ)": 1.24, "optB88-vdW": 1.11, "rev-vdW-DF2": 1.33, "ωB97M-V": 1.26}, "agreement": "The slab's 5 methods with dispersion agree on the sign, and span 0.22 eV, or 17% of r²SCAN+rVV10's value."}, {"quantity": "reaction energy with all the products on the surface, from the reactants apart", "eV": {"r²SCAN+rVV10": -0.72, "HSE06-D3(BJ)": -0.84, "optB88-vdW": -0.85, "rev-vdW-DF2": -0.62, "ωB97M-V": -0.86}, "agreement": "The slab's 5 methods with dispersion agree on the sign, and span 0.24 eV, or 33% of r²SCAN+rVV10's value."}], "notes": ["CCSD(T) on a cluster gave no energy for the arriving gas. Its T₁ diagnostic of 0.026 is too large for one reference to be trusted."], "states": [{"state": "the saddle", "is": "a saddle", "energy_eV": 1.32, "lengths_Å": {"Mo114–O80": 1.96, "Cl117–Si75": 2.11, "Mo114–Cl117": 2.71, "O80–Si75": 2.58}, "angles_deg": {"Cl117–Mo114–O80": 68, "Si75–O80–Mo114": 116, "Mo114–Cl117–Si75": 106, "O80–Si75–Cl117": 69}, "imaginary_wavenumber_per_cm": 28, "bonded_neighbours_Å": {"Si75": "O73 1.60, O64 1.62, O89 1.63, Cl117 2.11", "O80": "Si79 1.64, Mo114 1.96", "Mo114": "O115 1.67, O80 1.96, Cl118 2.26, Cl119 2.32, Cl116 2.32, Cl117 2.71", "Cl117": "Si75 2.11, Mo114 2.71"}, "bader_charges_e": {"Si75": 3.28, "O80": -1.41, "Mo114": 2.51, "Cl117": -0.71, "sum over the atoms from the gas": -0.24}, "gap_eV": {"r²SCAN+rVV10": 1.52, "HSE06-D3(BJ)": 2.39}, "dipole_e_Å": -0.28}, {"state": "the products together on the surface", "bonded_neighbours_Å": {"Si75": "O73 1.59, O64 1.61, O89 1.63, Cl117 2.06", "O80": "Si79 1.66, Mo114 1.85", "Mo114": "O115 1.66, O80 1.85, Cl118 2.30, Cl116 2.32, Cl119 2.32", "Cl117": "Si75 2.06"}, "bader_charges_e": {"Si75": 3.29, "O80": -1.29, "Mo114": 2.53, "Cl117": -0.77}, "gap_eV": {"r²SCAN+rVV10": 2.06, "HSE06-D3(BJ)": 2.93}, "dipole_e_Å": -0.54}], "notes_on_the_results": {"doubts": ["Its top has no imaginary vibration among the atoms that were moved, so it's very flat, or needs more of the face to move."]}}], "rates": {"about": "Rates are by transition-state theory, from each named method's energies on r²SCAN+rVV10's structures, with a value for each temperature. The spread is the range of the methods' logarithms. rev-vdW-DF2 and optB88-vdW are close kin, so their agreement shows little. Gases are ideal, with their translation, rigid rotation, symmetry number and spin. Calculated vibrations are r²SCAN+rVV10's harmonic ones, of the whole molecule and of the surface's light atoms that it engages. A small imaginary one counts as real, and any under 50 cm⁻¹ is raised to that. Estimated vibrations come from a rule of ours, which turns a gas's rigid motions into soft vibrations and is fitted to calculated ones, so their prefactors are only typical ones. On 919 calculated states, most of them outside that fit, it misses the free energy's thermal part by 12% on average (about 13-fold in a rate at 280 °C), and by far more with bulky ligands, so it's shifted to match a like calculated state where there is one. Every site is taken to cover 0.2 nm², to match the calculated one, to ignore its neighbours and to trap each molecule that strikes it while it's empty. Desorption follows from that by detailed balance. “At once” marks a constant over kT/h, about 10¹³ s⁻¹, where this theory fails and no spread is given. A reaction's rate is how fast an unreacted site is converted for good, if that were its only reaction. A product can fall back until its by-product leaves, or until a further step uses it up, which is assumed to take a second. Only the time that a site spends unreacted is counted, so a rate can exceed that step's. The rate includes the wait for a molecule, so it can't exceed the collisions, and methods that all reach that limit may still differ on the barrier. Tunnelling, other conformers and a weakly bound molecule's free gliding are left out, so the spread isn't the whole error. These are single steps on an ideal face, and not rates of growth.", "celsius": [150, 250, 350, 450], "gas_pressure_Pa": 10, "log10_collisions_with_a_site_per_second": [4.2, 4.2, 4.1, 4.1], "the_whole_molecule": {"vibrations": "calculated", "entropy_of_adsorption_J_per_mol_K_at_250_C_and_1_bar": -170, "desorption": {"log10_prefactor_per_second_at_250_C": 16.8, "arrhenius_activation_energy_eV_at_250_C": {"r²SCAN+rVV10": 0.48, "rev-vdW-DF2": 0.4, "optB88-vdW": 0.71, "HSE06-D3(BJ)": 0.71, "ωB97M-V": 0.55}, "log10_rate_constant_per_second": {"r²SCAN+rVV10": [11.1, 12.3, 13.0, "at once"], "rev-vdW-DF2": [12.0, 13.0, "at once", "at once"], "optB88-vdW": [8.4, 10.0, 11.1, 11.8], "HSE06-D3(BJ)": [8.3, 10.0, 11.1, 11.8], "ωB97M-V": [10.2, 11.5, 12.4, 12.9], "spread": [3.7, 3.0, null, null]}}, "log10_share_of_sites_taken_if_it_did_not_react": {"r²SCAN+rVV10": [-6.9, -8.1, -8.9, -9.4], "rev-vdW-DF2": [-7.8, -8.8, -9.5, -9.9], "optB88-vdW": [-4.2, -5.8, -7.0, -7.8], "HSE06-D3(BJ)": [-4.1, -5.8, -6.9, -7.7], "ωB97M-V": [-6.0, -7.3, -8.2, -8.8], "spread": [3.7, 3.0, 2.6, 2.2]}}, "reactions": [{"equation": "MoOCl₄ → MoOCl₃* + Cl*, opening one of the face's Si–O bonds (path 1 of 2)", "note": "By r²SCAN+rVV10 at 350 °C its product mostly falls back, so its rate rests on the assumed further step, and would be higher if that is quicker.", "vibrations": "calculated and estimated", "over_its_transition_state_from_the_bound_molecule": {"log10_prefactor_per_second_at_250_C": 12.7, "arrhenius_activation_energy_eV_at_250_C": {"r²SCAN+rVV10": 1.38, "rev-vdW-DF2": 1.34, "optB88-vdW": 1.45, "HSE06-D3(BJ)": 1.52, "ωB97M-V": 1.34}, "log10_rate_constant_per_second": {"r²SCAN+rVV10": [-3.7, -0.6, 1.6, 3.1], "rev-vdW-DF2": [-3.2, -0.2, 1.9, 3.4], "optB88-vdW": [-4.5, -1.3, 1.0, 2.6], "HSE06-D3(BJ)": [-5.4, -1.9, 0.4, 2.1], "ωB97M-V": [-3.3, -0.2, 1.9, 3.4], "spread": [2.2, 1.7, 1.5, 1.3]}}, "log10_reverse_rate_constant_per_second": {"r²SCAN+rVV10": [-4.9, -1.5, 0.9, 2.6], "rev-vdW-DF2": [-4.2, -0.9, 1.3, 3.0], "optB88-vdW": [-4.6, -1.2, 1.1, 2.8], "HSE06-D3(BJ)": [-5.3, -1.8, 0.6, 2.4], "ωB97M-V": [-5.3, -1.7, 0.6, 2.4], "spread": [1.1, 0.9, 0.7, 0.6]}, "log10_rate_of_first_reaching_its_product_per_site_per_second": {"r²SCAN+rVV10": [-10.6, -8.7, -7.3, -6.2], "rev-vdW-DF2": [-11.1, -9.0, -7.6, -6.5], "optB88-vdW": [-8.7, -7.1, -6.0, -5.1], "HSE06-D3(BJ)": [-9.5, -7.7, -6.5, -5.6], "ωB97M-V": [-9.3, -7.6, -6.4, -5.5], "spread": [2.4, 1.9, 1.6, 1.4]}, "log10_rate_per_site_per_second_if_it_were_the_only_reaction": {"r²SCAN+rVV10": [-10.6, -8.7, -8.2, -8.8], "rev-vdW-DF2": [-11.1, -9.1, -8.9, -9.5], "optB88-vdW": [-8.7, -7.1, -7.1, -7.9], "HSE06-D3(BJ)": [-9.5, -7.8, -7.2, -8.0], "ωB97M-V": [-9.3, -7.6, -7.1, -7.9], "spread": [2.4, 2.0, 1.8, 1.6]}}, {"equation": "MoOCl₄ → MoOCl₄*, with its Mo=O added across a bond of the face's Si, which opens", "note": "By r²SCAN+rVV10 at 150 °C its product mostly falls back, so its rate rests on the assumed further step, and would be higher if that is quicker.", "vibrations": "calculated and estimated", "over_its_transition_state_from_the_bound_molecule": {"log10_prefactor_per_second_at_250_C": 12.7, "log10_rate_constant_per_second": {"r²SCAN+rVV10": [-3.1, -0.1, 2.0, 3.5], "rev-vdW-DF2": [-4.4, -1.2, 1.1, 2.7], "optB88-vdW": [-4.3, -1.1, 1.1, 2.8], "HSE06-D3(BJ)": [-4.9, -1.6, 0.7, 2.4], "ωB97M-V": [-6.1, -2.5, 0.0, 1.8], "spread": [3.0, 2.4, 2.0, 1.7]}}, "log10_rate_per_site_per_second_if_it_were_the_only_reaction": {"r²SCAN+rVV10": [-16.4, -15.8, -15.4, -15.1], "rev-vdW-DF2": [-19.6, -18.4, -17.6, -17.0], "optB88-vdW": [-15.3, -14.9, -14.7, -14.4], "HSE06-D3(BJ)": [-16.3, -15.7, -15.3, -15.0], "ωB97M-V": [-19.5, -18.3, -17.5, -16.9], "spread": [4.3, 3.5, 2.9, 2.6]}}, {"equation": "MoOCl₄ → MoOCl₃* + Cl*, opening one of the face's Si–O bonds (path 2 of 2)", "vibrations": "calculated and estimated", "over_its_transition_state_from_the_bound_molecule": {"log10_prefactor_per_second_at_250_C": 12.7, "log10_rate_constant_per_second": {"r²SCAN+rVV10": [-10.4, -6.0, -3.0, -0.8], "rev-vdW-DF2": [-9.6, -5.4, -2.5, -0.3], "optB88-vdW": [-10.8, -6.3, -3.2, -1.0], "HSE06-D3(BJ)": [-12.3, -7.5, -4.3, -1.9], "ωB97M-V": [-10.7, -6.2, -3.2, -1.0], "spread": [2.7, 2.1, 1.8, 1.6]}}, "log10_rate_per_site_per_second_if_it_were_the_only_reaction": {"r²SCAN+rVV10": [-17.4, -14.1, -11.9, -10.2], "rev-vdW-DF2": [-17.5, -14.2, -11.9, -10.3], "optB88-vdW": [-14.9, -12.1, -10.2, -8.8], "HSE06-D3(BJ)": [-16.5, -13.4, -11.2, -9.7], "ωB97M-V": [-16.7, -13.6, -11.4, -9.8], "spread": [2.6, 2.1, 1.7, 1.5]}}]}, "notes_on_the_results": {"doubts": ["D3's coefficients for Mo switch near these structures, by a step of about 0.11 eV for each such atom, so HSE06-D3(BJ)'s values are less sure."]}, "run_times": ["placing of the adsorbate's starts, by geometry alone: 3 s on 4 vCPUs (Intel Xeon).", "relaxations with a learned potential, and not DFT, 2 runs (119 atoms): 1 to 37 s each on one shared H100.", "anneals by molecular dynamics, and relaxations with a learned potential, and not DFT, 4 runs (119 atoms): 47 to 84 s each on one shared H100.", "search for poses with the learned potential PET-MAD-S 1.6.0 and D3 (119 atoms): 1,736 s on 16 vCPUs (AMD EPYC).", "r²SCAN+rVV10 relaxation, with the learned potential PET-MAD choosing the steps, 14 runs (113 to 119 atoms): 39 to 273 s each on 16 vCPUs (AMD EPYC, Intel Xeon).", "r²SCAN+rVV10 single point, with a search for lower electronic states, 17 runs (113 to 119 atoms): 41 to 492 s each on 16 vCPUs (AMD EPYC, Intel Xeon).", "r²SCAN+rVV10 relaxation of a molecule in the DFT code, with the learned potential PET-MAD choosing the steps (6 atoms): 19 s on 8 vCPUs (AMD EPYC).", "r²SCAN+rVV10 single point of a molecule in the DFT code, with a search for lower electronic states (6 atoms): 23 s on 8 vCPUs (AMD EPYC).", "search for the step's paths with the learned potential PET-MAD and D3(BJ), 2 runs (119 atoms): 5,056 to 7,684 s each on 16 vCPUs (AMD EPYC).", "first guesses at the step's saddles with the learned potential PET-MAD and D3(BJ), 2 runs (119 atoms): 399 to 669 s each on 16 vCPUs (AMD EPYC, Intel Xeon).", "searches for saddles and their ends with a learned potential, and not DFT, 6 runs (119 atoms): 29 to 267 s each on one shared H100.", "turning groups about their bonds, with no energies, 2 runs: 2 to 4 s each on 4 vCPUs (AMD EPYC).", "checks of the proposed structures with the learned potential PET-MAD and D3(BJ), 2 runs (119 atoms): 177 to 323 s each on 8 vCPUs (AMD EPYC).", "r²SCAN+rVV10 search for saddles and their ends in the DFT code, with the learned potential PET-MAD choosing the steps, 3 runs (119 atoms): 1,124 to 2,534 s each on 32 vCPUs (AMD EPYC, Intel Xeon).", "rev-vdW-DF2 single point of a molecule in the DFT code, with a search for lower electronic states (6 atoms): 56 s on 8 vCPUs (Intel Xeon).", "optB88-vdW single point of a molecule in the DFT code, with a search for lower electronic states (6 atoms): 19 s on 8 vCPUs (AMD EPYC).", "HSE06-D3(BJ) single point of a molecule in the DFT code, with a search for lower electronic states (6 atoms): 29 s on 8 vCPUs (AMD EPYC).", "ωB97M-V single point of a molecule in the DFT code, with a search for lower electronic states (6 atoms): 63 s on 8 vCPUs (AMD EPYC).", "rev-vdW-DF2 single point, with a search for lower electronic states, 3 runs (113 to 119 atoms): 37 to 134 s each on 16 vCPUs (AMD EPYC, Intel Xeon).", "optB88-vdW single point, with a search for lower electronic states, 3 runs (113 to 119 atoms): 42 to 133 s each on 16 vCPUs (AMD EPYC, Intel Xeon).", "HSE06-D3(BJ) single point, with a search for lower electronic states (113 atoms): 17 s on one H200.", "ωB97M-V single point, with a search for lower electronic states (113 atoms): 32 s on one H200.", "rev-vdW-DF2 single points on 3 structures in the DFT code, with a search for lower electronic states, 3 runs (119 atoms): 225 to 570 s each on 16 vCPUs (Intel Xeon).", "optB88-vdW single points on 3 structures in the DFT code, with a search for lower electronic states, 3 runs (119 atoms): 180 to 325 s each on 16 vCPUs (AMD EPYC, Intel Xeon).", "HSE06-D3(BJ) single points on 3 structures in the DFT code, with a search for lower electronic states, 3 runs (119 atoms): 1,162 to 1,746 s each on 16 vCPUs (Intel Xeon).", "ωB97M-V single points on 3 structures in the DFT code, with a search for lower electronic states, 3 runs (119 atoms): 1,752 to 3,483 s each on 16 vCPUs (AMD EPYC).", "r²SCAN+rVV10 force constants by finite differences in the DFT code, 8 runs (113 to 119 atoms): 215 to 1,282 s each on 16 vCPUs (AMD EPYC, Intel Xeon).", "r²SCAN+rVV10 force constants by finite differences in the DFT code (6 atoms): 155 s on 8 vCPUs (AMD EPYC).", "HSE06-D3(BJ) single point, with a search for lower electronic states, 2 runs (119 atoms): 173 to 502 s each on 16 vCPUs (AMD EPYC, Intel Xeon).", "ωB97M-V single point, with a search for lower electronic states, 2 runs (119 atoms): 519 to 1,781 s each on 16 vCPUs (AMD EPYC, Intel Xeon).", "single points of a molecule or a capped cluster in HSE06-D3(BJ), ωB97M-V, r²SCAN+rVV10, in a triple-zeta basis, in the DFT code, 9 runs (6 to 18 atoms): 7 to 49 s each on 8 vCPUs (AMD EPYC).", "CCSD(T) of a molecule or a capped cluster in a triple-zeta basis, with MP2 in a quadruple-zeta one, in the DFT code, 3 runs (6 to 12 atoms): 24 to 49 s each on 16 vCPUs (AMD EPYC, Intel Xeon).", "CCSD(T) of a molecule or a capped cluster in a triple-zeta basis, with MP2 in a quadruple-zeta one, in the DFT code, 6 runs (18 atoms): 77 to 273 s each on 32 vCPUs (AMD EPYC, Intel Xeon).", "r²SCAN+rVV10 search for saddles and their ends in the DFT code, with the learned potential PET-MAD choosing the steps (119 atoms): 773 s on 16 vCPUs (Intel Xeon)."]}